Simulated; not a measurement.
{"formula": "Cu2FeSiS4", "space_group": "I-42m", "property": "altermagnetism and spin splitting", "method": {"name": "r²SCAN", "program": "dft", "known_error": "Its classing of a given order agreed with a second analysis for all 137 antiferromagnets in our tests, so it is as sure as the calculated order and structure."}, "notes": ["These values belong to the calculated collinear order, which may well not be the real one, and another order would have others.", "In the calculated order, spins are opposed in half of the Fe–Fe pairs at 5.26 Å and in half at 6.36 Å. The real crystal's pattern can be another.", "The remaining notes are on the crystal's structure and ground state.", "r²SCAN can choose the wrong magnetic order, or give one to a crystal that really has none."], "caution": "The crystal's structure or ground state is in some doubt; see the notes after the results.", "structure": {"cell": {"a": 5.263, "c": 10.304}, "sites": [["Cu", "4d", 0, 0.5, 0.25], ["Fe", "2a", 0, 0, 0], ["Si", "2b", 0, 0, 0.5], ["S", "8i", 0.2349, 0.2349, 0.378]], "relaxed_in": "r²SCAN", "starting_structure": "a calculated one from the Alexandria database"}, "values": {"is_altermagnet": false, "largest_spin_moment_within_a_sphere_μB": 3.23}, "measured": ["Measured on Cu2FeSiS4 (Pmn21): ordered moment 2.9 μB (for Fe, 2 K, neutron powder diffraction).", "Measured on Cu2FeSiS4 (Pmn21): ordered moment 2.9 μB (for Fe, give or take 0.1, at 2 K, by neutron diffraction, on a powder)."], "ground_state": {"method": "r²SCAN", "program": "dft", "energy_above_hull_meV_per_atom": 0, "magnetic_order": "antiferromagnetic"}, "notes_on_the_results": {"notes": ["It isn't an altermagnet, since a translation takes one spin's atoms to the other's, which makes the two spins' bands the same at every k-point. None of the orders that were searched is one.", "The remaining notes are on the crystal's structure and ground state.", "Without a U, the gap in r²SCAN of a compound with moments on an open d shell can be several times too narrow."]}}